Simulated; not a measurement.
{"formula": "Ca2CuFeO3Se", "space_group": "P4/nmm", "property": "refractive index and optical absorption", "method": {"name": "r²SCAN by independent particles, moved to HSE06's gap, without excitons, local fields, phonons or spin–orbit coupling", "program": "dft", "known_error": "We have no test on magnets, and in our tests on 54 other crystals with direct gaps over 1.2 eV, it missed the refractive index measured below the gap by 3% on average."}, "notes": ["The onsets share the error of HSE06's gap. In our tests on 44 magnetic insulators of 3d metals, HSE06 missed the measured gap, mostly an edge of absorption, by 0.7 eV on average, and was usually too wide.", "The remaining notes are on the crystal's structure and ground state.", "r²SCAN can choose the wrong magnetic order, or give one to a crystal that really has none."], "caution": "Some of these results are doubtful; see the notes after them.", "structure": {"origin_choice": 2, "cell": {"a": 3.835, "c": 15.341}, "sites": [["Ca", "2c", 0.25, 0.25, 0.199], ["Ca", "2c", 0.25, 0.25, 0.4158], ["Cu", "2a", 0.75, 0.25, 0], ["Fe", "2c", 0.25, 0.25, 0.6836], ["O", "2c", 0.25, 0.25, 0.5608], ["O", "4f", 0.75, 0.25, 0.2947], ["Se", "2c", 0.25, 0.25, 0.896]], "relaxed_in": "r²SCAN", "starting_structure": "a calculated one from the Open Quantum Materials Database"}, "values": {"refractive_index_at_long_wavelengths": 2.34, "electronic_permittivity": 5.46, "refractive_index_at_589_nm": 2.49, "refractive_index_at_589_nm_by_polarisation": {"across c": 2.51, "along c": 2.45}, "birefringence_at_long_wavelengths": 0.04, "birefringence_at_589_nm": 0.058, "abbe_number": null, "onset_of_direct_absorption_at_1_per_μm_eV": 2.37, "onset_above_band_gap_eV": 0.18, "onset_of_direct_absorption_at_10_per_μm_eV": 3.58, "direct_absorption_at_589_nm_per_μm": 0, "efficiency_of_an_ideal_solar_cell_0.5_μm_thick_by_direct_absorption_percent": 13.3}, "ground_state": {"method": "r²SCAN", "program": "dft", "energy_above_hull_meV_per_atom": 11, "magnetic_order": "antiferromagnetic"}, "notes_on_the_results": {"notes": ["Every transition is moved up by 1.40 eV, which makes the least direct gap 2.19 eV, as in HSE06. That is also its band gap.", "The transition across r²SCAN's least direct gap is forbidden or nearly so: its Kane energy 2|p|²/m is under 0.01 eV. The first transition at that point whose mean Kane energy is 1 eV or more lies 1.30 eV higher.", "The polarisations' onsets lie close together: their spread, from where one reaches 1 per μm to where all do, is 0.05 eV.", "Up to 9 eV, the mean ε₂, smoothed, has peaks of 4.9 at 3.8 eV, 7.8 at 5.4 eV, 6.2 at 6.3 eV and 6.4 at 8.4 eV.", "The mean index rises by 0.1155 from 656 to 486 nm, for an Abbe number of 12.9, which doesn't count, since the crystal absorbs at or near those wavelengths.", "Sunlight (AM1.5G) offers 10.7 mA/cm² above the band gap of 2.19 eV, of which a film 500 nm thick on a mirror, with no reflection at its front, absorbs 7.7. With only the radiative loss of a perfect absorber with that gap, a film's efficiency would be 13.3%. That is as uncertain as the absorption near the edge.", "The shift exceeds the gap that it corrects, so the strength of the absorption near the edge is uncertain. Where that absorption is strong, the index is uncertain too, even at long wavelengths. In a magnet one shift for all transitions is crude, and those within an ion's own shell, which colour many such crystals, are missing.", "The order of its spins splits polarisations that the given structure makes alike, so the spread of the onsets is unsure, and the birefringence may owe something to that order.", "The remaining notes are on the crystal's structure and ground state.", "Without a U, the gap in r²SCAN of a compound with moments on an open d shell can be several times too narrow."]}, "run_times": {"this_property": ["HSE06 single point with band energies (32 atoms, 18 k-points, bands at 3 k-points, spin-polarised): 8.5 min on 32 vCPUs (AMD EPYC).", "r²SCAN single point with independent-particle optics, 2 runs (32 atoms, 100 k-points, spin-polarised): 44 s (1 k-point for the optics, 101 empty bands) and 39 min (157 empty bands) on 16 vCPUs (AMD EPYC).", "Together these used 15 vCPU-hours."]}}